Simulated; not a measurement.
{"formula": "LaTi2Co2", "space_group": "I4/mmm", "property": "optical response and colour of a metal", "method": {"name": "r²SCAN", "program": "dft", "known_error": "In our tests on 21 metals, its reflectance near 633 nm missed the measured one by 4 percentage points in the median, but by 19 to 28 in copper, TiN and AuAl₂, and in an earlier test by 38 in VN."}, "notes": ["The spectrum is that of independent particles, without local fields or spin–orbit coupling. The free electrons' damping isn't calculated, but taken as 0.1 eV. The transitions between bands are smeared by 0.1 eV, and their lifetimes, which would smooth peaks and dips, are left out.", "A reflectance is a flat surface's at normal incidence, and the colour is that of its mirror reflection in daylight. They and ε are means over polarisations. The film is free-standing and has that mean ε, and the sunlight is AM1.5G. The sphere is far smaller than the wavelength, and a value for a range is a mean over photon energy.", "r²SCAN misplaces the f levels of La, so the transitions from or to them are unreliable.", "The lowest plasmon is taken as the first energy at which ε₁ rises through zero with an ε₂ under 2, or under 5 if that zero is sharp. The strongest peak of energy loss can lie far higher. Over 8 eV ε₁ often grazes zero, so the plasmon can be many eV wide, and another zero could have counted. Its energy hasn't been tested against measurement.", "The remaining notes are on the crystal's structure and ground state.", "r²SCAN puts the magnetic metals Cr, Fe and Co too low in energy beside many of their compounds, so one that has been made can seem unstable, most of all where that element is among its competing phases."], "structure": {"cell": {"a": 4.191, "c": 10.03}, "sites": [["La", "2a", 0, 0, 0], ["Ti", "4d", 0, 0.5, 0.25], ["Co", "4e", 0, 0, 0.379]], "relaxed_in": "r²SCAN", "starting_structure": "a calculated one from the Alexandria database"}, "values": {"unscreened_plasma_energy_of_free_electrons_eV": 3.65, "least_unscreened_plasma_energy_over_polarisations_eV": 2.9, "polarisation_of_plasmon_and_onset": "across c", "lowest_plasmon_eV": 13.15, "interband_onset_eV": null, "reflectance_percent": {"450 nm": 58, "550 nm": 58, "633 nm": 57, "650 nm": 57}, "permittivity_at_633_nm": {"ε1": 2.4, "ε2": 26}, "interband_ε2": {"0.5 eV": 56, "0.75 eV": 38, "1 eV": 35, "1.25 eV": 32, "1.5 eV": 34, "2 eV": 25, "3 eV": 18, "5 eV": 9.6}, "colour_CIELAB": {"L*": 81, "a*": -2, "b*": 0, "C*": 2}, "sunlight_absorbed_by_an_opaque_piece_percent": 40, "daylight_through_a_10_nm_film_percent": 16, "width_of_hyperbolic_range_eV": 0.0, "absorption_of_a_small_sphere_in_water_um2_per_um3": {"400 to 700 nm": 12, "700 to 1350 nm": 4.3}, "mean_interband_ε2_from_800_to_2500_nm": 36}, "ground_state": {"method": "r²SCAN", "program": "dft", "energy_above_hull_meV_per_atom": 238, "magnetic_order": "none"}, "notes_on_the_results": {"notes": ["The free electrons' plasma energy is 3.65 eV (4.0 across c and 2.9 along c). The plasmon is given for light polarised across c, where the crystal conducts best. That polarisation's ε₁ first rises through zero at 1.06 eV, but with an ε₂ of 28 that is too damped to count as a plasmon. The lowest zero that is sharp, or has little loss, is the plasmon at 13.15 eV.", "For light polarised across c, the ε₂ of the transitions between bands is already over 1 at 0.3 eV, the lowest energy that is looked at, so no onset is given. A clear window, in which it stays under 1 just above the plasmon, is looked for only where the plasmon lies under 5 eV.", "At 633 nm, by axis, ε is 7.1 + 26i across c and −7.2 + 25i along c. Depending on the polarisation, it reflects 54% across c and 63% along c, a contrast of 9 points.", "The absorption of a small sphere of it in water has no strong, clear peak between 0.5 and 5 eV, but rises to 51 μm² per μm³ by 5 eV. The sphere's plasmon needs ε₁ near −3.5 and a small ε₂.", "From 1.55 eV to 2.30 eV, ε₁ is negative for one polarisation and positive for another, and that is the widest of several such stretches. But to count as hyperbolic it has to be larger in size than ε₂ in both, and no such range is 0.05 eV wide. Within that stretch it comes nearest at 1.96 eV, where ε is 7.1 + 26i across c and −7.2 + 25i along c."]}, "run_times": {"this_property": ["r²SCAN single point with independent-particle optics (5 atoms, 864 k-points, 95 bands, k·p interpolation between the k-points): 36 s on 4 vCPUs (AMD EPYC)."]}}